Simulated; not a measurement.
{"conductor": "Cu (fcc)", "space_group": "Fm-3m (225)", "shape": "a free-standing (110) film", "atoms_in_the_bare_cut's_repeat": "Cu9", "cover_on_the_upper_face": "Cl", "nominal_thickness_nm_at_r²SCAN's_lattice": 1.14, "series": ["The (110) films of Cu (fcc), with Cl on the upper face", "Covers on the 1.14 nm (110) film of Cu (fcc)"], "about": "The ballistic conductance counts the channels that are open along the current, with the atoms at rest. It's the most that this perfect periodic structure could pass, with ideal contacts, and isn't a resistivity: a real line conducts far less once it's longer than a mean free path, and roughness can scatter its surface's states most.", "method": "Plane-wave PAW DFT in VASP, in r²SCAN, PBEsol and RPBE, at 450 eV, with the datasets Cl and Cu, about 13 Å of vacuum and no dipole correction. The structure is r²SCAN's, and in PBEsol and RPBE it's scaled evenly to that method's own bulk volume, without being relaxed again. The self-consistent run, which gives the work function, has a Gaussian smearing of 0.06 eV, and k-points that span 96 Å or more. In its fixed potential we took the bands and their slopes at 126 k-points in r²SCAN. Our own script then continued each level linearly across its cell of that mesh, found the chemical potential at 300 K, and averaged the number of open channels over the electrons' energies. The bulk's values are calculated likewise, along the same direction. The nominal thickness is that of a layer that holds the conductor's atoms at the bulk's mean volume for an atom. The adsorption energy is over the bare film and half of a molecule of Cl2, at 0 K and with no zero-point energy, so a negative one binds. 1 fΩ m² is 10⁻¹⁵ Ω m², and one quantum is 77.5 µS.", "structure_found_by": "It's a flat cut through the crystal. It keeps r²SCAN's bulk lattice along its plane, in the shortest repeat. PBEsol relaxed all its atoms, both as cut and from a shaken start with no symmetry. The shaken one ended no lower, to within 5 meV, so r²SCAN then relaxed the other. Longer repeats and other packings weren't searched, so it needn't be the lowest form, and a real film might reconstruct or break up. One Cl atom in each 2 of those repeats was then set on the upper face at 6 places in turn, and the whole film was shaken and relaxed in PBEsol. Those ended up to 0.15 eV apart, and r²SCAN relaxed the lowest, in any symmetry that it nearly had and that cost it no energy. It did the same for the next that was over 0.02 eV higher, and this is the lower of the two. Other coverages, other orders and starts beneath the face weren't tried. The cover has one atom in every 2 repeats of the bare film, or 5.5 per nm². It's perfectly ordered, so it changes the bands but scatters nothing. Its atoms lie 4.4 Å apart, in rows that are 4.1 Å apart and run at 55° to [1-10] and 35° to [001]. r²SCAN's relaxation has 0.1 eV of smearing, and k-points that span 40 Å or more. With those it also tried a start with parallel moments and one with mixed signs. No moment of 0.1 μB stayed that lowers the cell by 3 meV, so the final runs start with no spin.", "tests": "Our sums gave free electrons' exact conductance within 1% in one, two and three dimensions, but they can miscount at a node or a small gap, usually upwards, unless the mesh there is very fine. Several metals' bulk conductances are within about 1% of those that a second code, our DFT code, gave by another method, and CoSi's and CuAl2's within 3%. A finer mesh moved most tested bulks' by at most about 1%. In seven films, of Cu, Ru, Mo, NiAl, MoP, CoSi and NbAs, a cutoff of 600 eV, 5 Å more vacuum, denser k-points or a finer mesh for the bands moved r²SCAN's conductance by at most 1.1%, its excess energy by 0.4% and its work function by 0.03 eV (0.7%). ", "lab_check": "The conductance hasn't been checked against measurements. The work functions missed our check, on 24 clean faces of ten elements, in films of 1.5 nm or more, against Derry, Kern and Worth's recommended values (as arXiv:1902.07811 quotes them). On average r²SCAN's were 0.28 eV (5.9%) off, PBEsol's 0.20 eV (4.2%) and RPBE's 0.41 eV (8.7%), mostly too low, where our mark was 5%. Their changes between faces were 38 to 43% off, against a mark of 35%, though about 89% had the right sign.", "results": {"r²SCAN": {"ballistic_conductance_along": {"[1-10]": {"in_quanta_of_2e2_over_h_per_nm_of_width": 13.4, "per_area_of_the_cross_section_per_fOhm_m2": 0.91, "the_bulk's_per_fOhm_m2": 1.17, "over_the_bulk's": 0.775, "over_the_bare_film's": 0.778, "quanta_with_the_chemical_potential_shifted_by_eV": {"-0.2": 11.3, "-0.1": 12.7, "+0.1": 12.4, "+0.2": 11.3}, "conductivity_over_the_bulk's_if_all_states_had_one_lifetime": 0.594}, "[001]": {"in_quanta_of_2e2_over_h_per_nm_of_width": 11.8, "per_area_of_the_cross_section_per_fOhm_m2": 0.806, "the_bulk's_per_fOhm_m2": 1.11, "over_the_bulk's": 0.728, "over_the_bare_film's": 0.837, "quanta_with_the_chemical_potential_shifted_by_eV": {"-0.2": 10.7, "-0.1": 11.1, "+0.1": 11.7, "+0.2": 11.5}, "conductivity_over_the_bulk's_if_all_states_had_one_lifetime": 0.555}}, "density_of_states_at_the_chemical_potential_per_eV_and_atom_of_the_conductor": 0.317, "the_bulk's_density_of_states": 0.282, "mean_of_the_two_faces'_work_functions_eV": 5.15, "adsorption_energy_eV_per_atom": -2.36}, "PBEsol": {"lengths_scaled_by": 0.9966, "ballistic_conductance_along": {"[1-10]": {"in_quanta_of_2e2_over_h_per_nm_of_width": 13.4, "per_area_of_the_cross_section_per_fOhm_m2": 0.916, "the_bulk's_per_fOhm_m2": 1.18, "over_the_bulk's": 0.774, "over_the_bare_film's": 0.776, "quanta_with_the_chemical_potential_shifted_by_eV": {"-0.2": 11.5, "-0.1": 12.6, "+0.1": 12.7, "+0.2": 11.6}, "conductivity_over_the_bulk's_if_all_states_had_one_lifetime": 0.592}, "[001]": {"in_quanta_of_2e2_over_h_per_nm_of_width": 11.9, "per_area_of_the_cross_section_per_fOhm_m2": 0.81, "the_bulk's_per_fOhm_m2": 1.12, "over_the_bulk's": 0.725, "over_the_bare_film's": 0.836, "quanta_with_the_chemical_potential_shifted_by_eV": {"-0.2": 10.8, "-0.1": 11.0, "+0.1": 11.8, "+0.2": 11.6}, "conductivity_over_the_bulk's_if_all_states_had_one_lifetime": 0.548}}, "density_of_states_at_the_chemical_potential_per_eV_and_atom_of_the_conductor": 0.338, "the_bulk's_density_of_states": 0.295, "mean_of_the_two_faces'_work_functions_eV": 5.15, "adsorption_energy_eV_per_atom": -2.17}, "RPBE": {"lengths_scaled_by": 1.0272, "ballistic_conductance_along": {"[1-10]": {"in_quanta_of_2e2_over_h_per_nm_of_width": 13.2, "per_area_of_the_cross_section_per_fOhm_m2": 0.873, "the_bulk's_per_fOhm_m2": 1.12, "over_the_bulk's": 0.78, "over_the_bare_film's": 0.763, "quanta_with_the_chemical_potential_shifted_by_eV": {"-0.2": 10.7, "-0.1": 12.3, "+0.1": 11.5, "+0.2": 10.9}, "conductivity_over_the_bulk's_if_all_states_had_one_lifetime": 0.581}, "[001]": {"in_quanta_of_2e2_over_h_per_nm_of_width": 11.6, "per_area_of_the_cross_section_per_fOhm_m2": 0.767, "the_bulk's_per_fOhm_m2": 1.05, "over_the_bulk's": 0.729, "over_the_bare_film's": 0.858, "quanta_with_the_chemical_potential_shifted_by_eV": {"-0.2": 10.2, "-0.1": 10.9, "+0.1": 11.0, "+0.2": 11.2}, "conductivity_over_the_bulk's_if_all_states_had_one_lifetime": 0.547}}, "density_of_states_at_the_chemical_potential_per_eV_and_atom_of_the_conductor": 0.355, "the_bulk's_density_of_states": 0.309, "mean_of_the_two_faces'_work_functions_eV": 5.03, "adsorption_energy_eV_per_atom": -1.86}}, "agreement_on_the_conductance_per_area": {"[1-10]": {"range_across_methods_as_percent_of_their_mean": 5, "it_is": "below the bulk's in every method"}, "[001]": {"range_across_methods_as_percent_of_their_mean": 5, "it_is": "below the bulk's in every method"}}, "inside_the_film": {"about": "In r²SCAN. The shares of the conductance along [1-10] weigh each state by its projections on the atoms' spheres, which favour d orbitals.", "layers": 9, "spacings_of_the_top_layers_in_the_bulk_and_here_A": [[1.264, 1.269], [1.264, 1.227], [1.264, 1.3]], "the_cover": {"atoms_per_nm2": 5.5, "height_over_the_conductor's_highest_atom_A": 1.82, "bonds_within_1.25_times_its_shortest_A": {"Cu": [2.22, 2.22]}, "percent_of_the_conductance": 1.7}, "percent_of_the_conductance_by_layer_from_the_top": [["Cu2", 9.7], ["Cu2", 9.8], ["Cu2", 11.3], ["Cu2", 11.0], ["Cu2", 11.6], ["Cu2", 11.5], ["Cu2", 11.1], ["Cu2", 11.6], ["Cu2", 10.7]]}, "structure_in_r²SCAN": {"repeat_A": [[2.5284, 3.5756, 0.0], [-2.5284, 3.5756, 0.0]], "currents'_directions": {"[1-10]": [1.0, 0.0, 0.0], "[001]": [0.0, 1.0, 0.0]}, "atoms_A": [["Cu", 0.068, 0.005, 7.579], ["Cu", 1.332, 1.795, 8.721], ["Cu", 0.071, 0.005, 10.046], ["Cu", 1.332, 1.801, 11.287], ["Cu", 0.074, 0.005, 12.579], ["Cu", 1.332, 1.799, 13.823], ["Cu", 0.06, 0.005, 15.123], ["Cu", 1.332, 1.758, 16.35], ["Cu", 0.079, 0.005, 17.619], ["Cu", 0.069, 3.581, 7.579], ["Cu", 1.332, 5.367, 8.721], ["Cu", 0.065, 3.581, 10.046], ["Cu", 1.332, 5.361, 11.287], ["Cu", 0.062, 3.581, 12.579], ["Cu", 1.332, 5.363, 13.823], ["Cu", 0.076, 3.581, 15.123], ["Cu", 1.332, 5.404, 16.35], ["Cu", 0.057, 3.581, 17.619], ["Cl", -1.196, 0.005, 19.439]]}, "run_times": ["r²SCAN relaxation of a bulk crystal, in VASP (1 atoms): 18 s on 16 vCPUs (AMD EPYC).", "r²SCAN bands of a bulk crystal, in VASP (1 atoms): 175 s on 16 vCPUs (AMD EPYC).", "PBEsol relaxation of a bulk crystal, in VASP, 2 runs (1 atoms): 5 to 10 s each on 16 vCPUs (AMD EPYC).", "PBEsol bands of a bulk crystal, in VASP (1 atoms): 83 s on 16 vCPUs (AMD EPYC).", "RPBE relaxation of a bulk crystal, in VASP, 2 runs (1 atoms): 6 to 14 s each on 16 vCPUs (AMD EPYC).", "RPBE bands of a bulk crystal, in VASP (1 atoms): 78 s on 16 vCPUs (AMD EPYC).", "PBEsol relaxation of a film, in VASP, 10 runs (9 to 19 atoms): 172 to 4,344 s each on 16 vCPUs (AMD EPYC, Intel Xeon).", "r²SCAN relaxation of a film, in VASP, 3 runs (9 to 19 atoms): 713 to 1,894 s each on 16 vCPUs (AMD EPYC).", "r²SCAN single point of a film, in VASP, 7 runs (9 to 19 atoms): 549 to 1,864 s each on 16 vCPUs (AMD EPYC, Intel Xeon).", "r²SCAN bands of a film, in VASP, 2 runs (9 to 19 atoms): 3,380 to 4,251 s each on 16 vCPUs (AMD EPYC).", "r²SCAN single point of a bulk crystal, in VASP (1 atoms): 209 s on 16 vCPUs (AMD EPYC).", "PBEsol bands of a film, in VASP, 2 runs (9 to 19 atoms): 1,898 to 2,053 s each on 16 vCPUs (AMD EPYC, Intel Xeon).", "PBEsol single point of a bulk crystal, in VASP (1 atoms): 167 s on 16 vCPUs (AMD EPYC).", "RPBE bands of a film, in VASP, 2 runs (9 to 19 atoms): 1,063 to 2,528 s each on 16 vCPUs (AMD EPYC, Intel Xeon).", "RPBE single point of a bulk crystal, in VASP (1 atoms): 144 s on 16 vCPUs (AMD EPYC).", "PBEsol relaxation of a film, in VASP, which ended unfinished (19 atoms): 4,340 s on 16 vCPUs (AMD EPYC).", "r²SCAN relaxation of a molecule, in VASP, 2 runs (2 atoms): 20 to 36 s each on 16 vCPUs (Intel Xeon).", "r²SCAN single point of a molecule, in VASP (2 atoms): 18 s on 16 vCPUs (AMD EPYC).", "PBEsol single point of a film, in VASP (9 atoms): 375 s on 16 vCPUs (AMD EPYC).", "PBEsol relaxation of a molecule, in VASP, 2 runs (2 atoms): 10 to 11 s each on 16 vCPUs (Intel Xeon).", "PBEsol single point of a molecule, in VASP (2 atoms): 6 s on 16 vCPUs (Intel Xeon).", "RPBE single point of a film, in VASP (9 atoms): 619 s on 16 vCPUs (AMD EPYC).", "RPBE relaxation of a molecule, in VASP, 2 runs (2 atoms): 8 to 14 s each on 16 vCPUs (AMD EPYC).", "RPBE single point of a molecule, in VASP (2 atoms): 9 s on 16 vCPUs (AMD EPYC)."]}